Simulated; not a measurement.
{"formula": "C7H7NO4", "space_group": "Pna2_1", "property": "orbital make-up of the electronic states", "method": {"name": "r²SCAN+rVV10, with Löwdin's projections of the states", "program": "our DFT code", "known_error": "In our tests on 61 crystals, our DFT code and VASP agreed within 0.05 eV on a centre and 1 point on a share nine times in ten, but another choice of orbitals often changes a share by 10 to 60% of itself, and typically moves a centre by 0.1 eV, or by 0.3 for an early metal's d and 0.7 for a metal's p."}, "notes": ["Our DFT code projects the states on free atoms' orbitals, made orthogonal by Löwdin's method, and our own script averages over energy, so counts and shares are approximate.", "A shell's centre is the mean energy of the middle 80% of its filled states, over all its element's atoms, and its marks are the means around their 10% and 90% points. Its count includes its share of the bonds, so a formally empty shell has one too.", "Energies are from the valence-band top, and states are counted down to −12 eV. A shell may have gaps between its marks, so its centre is a mean and needn't be a level. Weight in a distant band can pull a mark far out, and the centre too.", "The shares of the highest filled and the lowest empty state are means over any states that are degenerate with them. Those within 0.3 eV can differ, since a flatter band nearby can outweigh that state.", "The rest of the states lies in shells that aren't named, such as most elements' outer s, or in no orbital, as between the atoms.", "The remaining notes are on the crystal's structure and ground state.", "In a crystal of molecules, the gap in r²SCAN+rVV10 was typically 35 to 45% narrower than by G₀W₀ in our tests."], "caution": "Some of these results are doubtful; see the notes after them.", "structure": {"cell": {"a": 13.887, "b": 13.022, "c": 3.87}, "sites": [["C", "4a", 0.0119, 0.1326, 0], ["C", "4a", 0.0198, 0.6598, 0.378], ["C", "4a", 0.0687, 0.8194, 0.6346], ["C", "4a", 0.0648, 0.2954, 0.7507], ["C", "4a", 0.0787, 0.1905, 0.8141], ["C", "4a", 0.085, 0.7156, 0.5737], ["C", "4a", 0.1944, 0.4127, 0.7277], ["H", "4a", -0.0053, 0.5343, 0.1274], ["H", "4a", 0.0253, 0.0518, 0.0416], ["H", "4a", 0.1193, 0.8631, 0.7883], ["H", "4a", 0.1485, 0.6776, 0.6744], ["H", "4a", 0.1614, 0.4623, 0.9218], ["H", "4a", 0.2301, 0.4591, 0.532], ["H", "4a", 0.2455, 0.3605, 0.8495], ["O", "4a", 0.039, 0.5598, 0.3062], ["O", "4a", 0.1216, 0.3542, 0.5457], ["O", "4a", 0.1539, 0.0438, 0.6249], ["O", "4a", 0.2332, 0.1866, 0.5949], ["N", "4a", 0.1609, 0.1372, 0.6693]], "relaxed_in": "r²SCAN+rVV10", "starting_structure": "a measured one from the Crystallography Open Database"}, "values": {"filled_shells": {"C 2p": {"electrons_per_atom": 2.7, "centre_eV": -4.9, "lower_mark_eV": -9.4, "upper_mark_eV": -0.7}, "H 1s": {"electrons_per_atom": 0.7, "centre_eV": -5.69, "lower_mark_eV": -10.5, "upper_mark_eV": -2.6}, "O 2p": {"electrons_per_atom": 4.4, "centre_eV": -4.09, "lower_mark_eV": -8.7, "upper_mark_eV": -1.1}, "N 2p": {"electrons_per_atom": 1.9, "centre_eV": -7.96, "lower_mark_eV": -8.7, "upper_mark_eV": -6.7}}, "shares_within_0.3_eV_of_the_valence_band_top_percent": {"C 2p": 72, "O 2p": 25, "H 1s": 1, "the rest": 2}, "shares_within_0.3_eV_of_the_conduction_band_bottom_percent": {"O 2p": 44, "N 2p": 27, "C 2p": 26, "the rest": 3}, "shares_of_the_highest_filled_state_percent": {"C 2p": 73, "O 2p": 25, "the rest": 1}, "shares_of_the_lowest_empty_state_percent": {"O 2p": 42, "C 2p": 29, "N 2p": 26, "the rest": 3}}, "ground_state": {"method": "r²SCAN+rVV10", "program": "our DFT code", "energy_above_hull_meV_per_atom": 433, "magnetic_order": "none"}, "notes_on_the_results": {"notes": ["What a shell has below the lowest energy that is counted, as in the 2s bands of N, O and F, is left out, so its count can be short. That limit may run through a band here, so the marks and centres of H 1s may depend on it."]}, "run_times": {"this_property": ["Our DFT code, r²SCAN+rVV10 single point with density of states (76 atoms, 63 k-points, 280-point k-mesh for the density of states): 6.5 min on 16 vCPUs (Intel Xeon)."]}}